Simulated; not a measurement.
{"formula": "Co3Rh5", "space_group": "Cmmm", "property": "relaxed structure and formation energy", "method": {"name": "r²SCAN", "program": "dft", "known_error": "On magnetic metals in our tests, it missed measured formation enthalpies by 0.08 eV per atom and volumes by 2% on average. Its competing phases and elements may have used any of our builds. Put on one zero, their energies agreed within 0.13 meV per atom in nine of ten, but about one magnetic run in fifty ended in another state."}, "notes": ["A learned potential took the relaxation's first steps, and DFT finished it. No distortion of lower symmetry was looked for, except any that an order of spins or orbitals brings, so the crystal may be unstable against one.", "The hull is built from a list of measured and predicted phases of these elements, in the same method. Most of those were relaxed by a learned potential and then loosely by DFT, which in a few left the potential's cell as it was.", "In our tests the cohesive energies of 22 transition metals missed by 0.4 eV per atom on average, and a compound carries its elements' errors in proportion.", "The states at the Fermi level are averaged over about 0.1 eV.", "A label such as Co1 counts that element's sites, in the structure's order.", "The formation energy is relative to ferromagnetic fcc Co (lower in r²SCAN than its usual form) and fcc Rh.", "Our list of phases has no other structure of this formula, so none was compared.", "r²SCAN puts the magnetic metals Cr, Fe and Co too low in energy beside many of their compounds, so one that has been made can seem unstable, most of all where that element is among its competing phases. In our tests, the formation energies of CoSb, Co₂P, Zr₂Co, HfCo₂, FeGe, FeSi and Cr₃Si lay about 0.1 to 0.2 eV per atom above measured ones, but those of Pt's alloys with Cr or Fe (CrPt₃, FePt, FePt₃ and Fe₃Pt) lay about as far below.", "The calculation leaves out spin–orbit coupling, which is strong on Rh, and can change or remove the moments, and with them the order and any gap.", "r²SCAN can give a metal moments that are too large, or that the real one lacks, and can choose the wrong order."], "structure": {"cell": {"a": 7.371, "b": 7.553, "c": 3.736}, "sites": [["Co", "2a", 0, 0, 0], ["Co", "4j", 0, 0.2485, 0.5], ["Rh", "2b", 0.5, 0, 0], ["Rh", "4e", 0.25, 0.25, 0], ["Rh", "4h", 0.2424, 0, 0.5]], "relaxed_in": "r²SCAN", "before_relaxation": {"source": "a calculated one from the Alexandria database", "space_group": "Cmmm", "cell": {"a": 7.426, "b": 7.548, "c": 3.762}, "sites": [["Co", "2a", 0, 0, 0], ["Co", "4j", 0, 0.2447, 0.5], ["Rh", "2b", 0.5, 0, 0], ["Rh", "4e", 0.25, 0.25, 0], ["Rh", "4h", 0.2439, 0, 0.5]]}}, "values": {"formation_energy_eV_per_atom": 0.037, "energy_above_hull_meV_per_atom": 57, "cohesive_energy_eV_per_atom": 5.14, "band_gap_eV": 0.0, "states_at_fermi_level_per_eV_per_atom": 0.97, "unenhanced_sommerfeld_coefficient_mJ_per_K2_per_mol_of_atoms": 2.29, "density_g_per_cm3": 11.04, "volume_Å3_per_atom": 13.0, "magnetic_order": "ferromagnetic", "kind_of_order_is_decided_in_this_method": true, "net_moment_μB_per_formula_unit": 9.73, "dimensions_of_bonding": 3, "is_polar": false, "nearest_neighbours_Å": {"Co–Rh": 2.58, "Rh–Rh": 2.64}, "neighbours": {"Co1": "8 Rh (4 at 2.58 and 4 at 2.64 Å) and 4 Co at 2.65 Å [cuboctahedron]", "Co2": "10 Rh at 2.59 to 2.69 Å and 2 Co at 2.65 Å [cuboctahedron]", "Rh1": "8 Rh (4 at 2.64 and 4 at 2.66 Å) and 4 Co at 2.66 Å [cuboctahedron]", "Rh2": "6 Co (4 at 2.62 and 2 at 2.64 Å) and 6 Rh (2 at 2.64 and 4 at 2.66 Å) [cuboctahedron]", "Rh3": "6 Co (2 at 2.58, 2 at 2.59 and 2 at 2.69 Å) and 6 Rh at 2.66 Å [cuboctahedron]"}, "lowest_mixture_of_other_formulas": [{"formula": "Co7Rh6", "space_group": "R-3m", "share_of_atoms": 0.696, "formation_energy_eV_per_atom": -0.029, "structure_is_from": "our own calculations"}, {"formula": "Rh", "share_of_atoms": 0.304}], "energy_above_that_mixture_meV_per_atom": 57}, "run_times": {"relaxation_and_ground_state": ["The learned potential PET-OMat, first guess at the structure, which DFT may not use (8 atoms): 8 s on 4 vCPUs (AMD EPYC).", "r²SCAN single point, 7 runs (8 atoms): from 17 s (90 k-points, spin-polarised) to 70 s (448 k-points, spin-polarised, light settings) on 4 vCPUs (Intel Xeon), summing to 4.8 min.", "r²SCAN single point, 13 runs (spin-polarised): from 15 s (8 atoms, 900 k-points) to 98 s (16 atoms, 216 k-points, light settings) on 16 vCPUs, summing to 8.4 min.", "r²SCAN relaxation, 3 runs (spin-polarised, 6 steps): from 20 s (8 atoms, 350 k-points) to 80 s (16 atoms, 180 k-points) on 16 vCPUs (Intel Xeon), summing to 2.6 min.", "r²SCAN single point with band energies (8 atoms, 900 k-points, bands at 347 k-points, spin-polarised): 25 s on 16 vCPUs (Intel Xeon).", "Together these used 3.4 vCPU-hours."]}}